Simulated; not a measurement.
{"formula": "Cs2U2S5", "space_group": "Cmce", "property": "refractive index and optical absorption", "method": {"name": "r²SCAN+rVV10 by independent particles, moved to HSE06's gap, without excitons, local fields, phonons or spin–orbit coupling", "program": "dft", "known_error": "We have no test on magnets, and in our tests on 54 other crystals with direct gaps over 1.2 eV, it missed the refractive index measured below the gap by 3% on average."}, "notes": ["Spin–orbit coupling, which is left out, splits a partly filled f shell, and may change the gap and this spectrum markedly.", "The onsets share the error of HSE06's gap. We have no test on such magnets, and in our tests on four magnetic dioxides of actinides HSE06 missed the measured gap by 0.3 eV on average.", "The remaining notes are on the crystal's structure and ground state.", "A partly filled 5f shell has several states in r²SCAN, and a calculation can end in one that is up to 0.1 eV per atom above the lowest, with another gap and another ranking of the magnetic orders.", "The ground state's moments on uranium are the spins alone, without the orbital moments that spin–orbit coupling brings. The real moments on uranium, and their order, may be quite different, or they may vanish.", "r²SCAN puts the filled 5f levels of uranium too high and the empty ones too low, so the real gap may be much wider than r²SCAN's.", "With spin–orbit coupling a gap in r²SCAN+rVV10 is usually too narrow, so it needn't be nearer the real one than the gap without.", "r²SCAN+rVV10 can choose the wrong magnetic order, or give one to a crystal that really has none."], "caution": "Some of these results are doubtful; see the notes after them.", "values": {"refractive_index_at_long_wavelengths": 2.48, "electronic_permittivity": 6.13, "refractive_index_at_589_nm": 2.99, "refractive_index_at_589_nm_by_polarisation": {"along a": 2.37, "along b": 3.26, "along c": 3.26}, "birefringence_at_long_wavelengths": 0.338, "birefringence_at_589_nm": 0.889, "abbe_number": null, "onset_of_direct_absorption_at_1_per_μm_eV": 2.11, "onset_above_band_gap_eV": 0.13, "onset_of_direct_absorption_at_10_per_μm_eV": 2.16, "direct_absorption_at_589_nm_per_μm": 0.71, "efficiency_of_an_ideal_solar_cell_0.5_μm_thick_by_direct_absorption_percent": 19.1}, "structure": {"cell": {"a": 16.678, "b": 7.695, "c": 7.7}, "sites": [["Cs", "8d", 0.209, 0, 0], ["U", "8f", 0, 0.1641, 0.3361], ["S", "4a", 0, 0, 0], ["S", "16g", 0.1021, 0.1434, 0.6433]], "relaxed_in": "r²SCAN+rVV10", "starting_structure": "a calculated one from the Alexandria database"}, "ground_state": {"method": "r²SCAN+rVV10", "program": "dft", "energy_above_hull_meV_per_atom": 0, "magnetic_order": "antiferromagnetic"}, "notes_on_the_results": {"notes": ["Every transition is moved up by 1.28 eV, which makes the least direct gap 1.98 eV, as in HSE06. That is also its band gap.", "The transition across r²SCAN+rVV10's least direct gap is forbidden or nearly so: its Kane energy 2|p|²/m is under 0.01 eV. The first transition at that point whose mean Kane energy is 1 eV or more lies 1.89 eV higher.", "Some polarisation reaches 1 per μm at 2.10 eV, and at 2.27 eV all of them do, a spread of 0.16 eV. By axis, it is first reached at 2.27 eV along a, 2.11 eV along b and 2.11 eV along c.", "Up to 9 eV, the mean ε₂, smoothed by 0.1 eV, has peaks of 4.2 at 3.3 eV, 4.6 at 4.1 eV, 6.6 at 7.1 eV and 7.3 at 8.7 eV.", "Light of 589 nm lies above the direct gap, so the index there is the real part of a complex one, which we haven't tested and which can change fast with the wavelength. The mean index rises by 0.1664 from 656 to 486 nm, for an Abbe number of 12.1, which doesn't count, since the crystal absorbs at or near those wavelengths.", "Sunlight (AM1.5G) offers 15.0 mA/cm² above the band gap of 1.98 eV, of which a film 500 nm thick on a mirror, with no reflection at its front, absorbs 12.4. With only the radiative loss of a perfect absorber with that gap, a film's efficiency would be 19.1%. That is as uncertain as the absorption near the edge.", "The shift exceeds the gap that it corrects, so the strength of the absorption near the edge is uncertain. Where that absorption is strong, the index is uncertain too, even at long wavelengths. In a magnet one shift for all transitions is crude, and those within an ion's own shell, which colour many such crystals, are missing. With uranium, spin–orbit coupling could lower the edge by anything from almost nothing to about 1.2 eV, and no value from this spectrum is corrected for that. If p, d or f levels of uranium form a band edge, spin–orbit coupling mixes them, which can brighten a weak or forbidden transition, though not one that parity forbids, and can shrink the spread between polarisations. r²SCAN+rVV10 misplaces the f levels of uranium, so the transitions from or to them are unreliable.", "The remaining notes are on the crystal's structure and ground state.", "The ground state's band edges weren't searched for again with spin–orbit coupling, so its gap with that may be too wide."]}, "run_times": {"this_property": ["HSE06 single point with band energies, 2 runs (36 atoms, 8 k-points, bands at 4 k-points, spin-polarised): 25 to 35 min each on 32 vCPUs.", "PBEsol+U single point, 2 runs (36 atoms, 4 k-points, spin-polarised): 80 s to 15 min each on 4 vCPUs (Intel Xeon).", "PBEsol+U search for the lowest filling of the orbitals (36 atoms, 4 k-points, spin-polarised, light settings): 3.9 min on 16 vCPUs (AMD EPYC).", "r²SCAN+rVV10 single point with independent-particle optics (36 atoms, 128 k-points, 271 empty bands, k·p interpolation between the k-points, spin-polarised): 2.6 h on 32 vCPUs (Intel Xeon).", "r²SCAN+rVV10 single point with independent-particle optics (36 atoms, 128 k-points, 1 k-point for the optics, 151 empty bands, spin-polarised): 16 min on 16 vCPUs (Intel Xeon).", "Together these used 122 vCPU-hours."]}}